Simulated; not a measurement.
{"material": "amorphous Zn₅₂In₂₅Sn₂₃ oxide", "family": "amorphous oxide semiconductors", "design": {"base": "Zn", "second": "In", "second_percent": 25, "third": "Sn", "third_percent": 23, "fourth": null, "fourth_percent": 0}, "nominal_atomic_percent": {"In": 10.62, "O": 57.54, "Sn": 9.77, "Zn": 22.08}, "method": "The learned potential PET-MAD-S 1.6 cooled 6 melts of about 100 atoms (starting temperature 3300 to 4200 K) at 73 to 240 K/ps, with its pressure corrected to DFT's, to 45% of their starting temperature, and then to 300 K in a few ps. r²SCAN+rVV10 then relaxed each glass's atoms and volume at 0 K. Springs kept the hot anions from pairing. So fast a quench leaves more disorder than a real glass has, and the composition may really crystallise or unmix. VASP then calculated the cells in r²SCAN+rVV10 at one k-point, without spin. A cell counts as relaxed if no force is over 0.15 eV/Å. A learned potential proposes how the ions follow a strain or a field, and directions in which it slides are pinned. That can leave one cell's modulus a fifth too high. The moduli are Voigt's averages, an upper bound. Neighbours are counted within 1.32 times the cation's usual distance to its three nearest anions, and their means are over the cations. The mean bond length averages each kind of bond's median. The formation energy is from the elements' crystals and molecules, whose runs had their own cutoff and k-meshes, with no correction. The electrons' responses are plain r²SCAN's. ε∞ is from our DFT code, by perturbation theory on a 3×3×3 mesh, with the cells as VASP had relaxed them. The ions' part of κ is VASP's, with Born charges from a finite field at one k-point. The spectrum is VASP's, of independent electrons on a 3×3×3 mesh, with the empty bands raised by HSE06's shift. Tauc's line is fitted where α is 30,000 to 200,000 per cm, and no gap is given where it ends well below the cells' lowest transitions. The index is at 633 nm, from our DFT code's ε∞, with that spectrum's dispersion.", "check_against_measurements": {"summary": "Against measurements on dense films and bulk glasses of oxides and oxynitrides, this method's mean error, and its root-mean-square error in a change, were: density 1% low and 5% (45 cases); Young's modulus 18% low and 21% (29 cases); index 1% high and 3% (34 cases); dielectric constant κ 3% low and 37% (76 cases); Tauc gap 13% low and 23% (31 cases, and 1 with no value). Over amorphous materials of all sorts, they were 1% high and 2% for 50 bond lengths, and 1% high and 13% for 53 coordination numbers. No formation energy or thermal conductivity was compared. Those cases had ε∞ from VASP's finite field at one k-point, so the index and κ with our DFT code's ε∞ haven't been compared with measurements.", "properties": {"density": {"bar": "met", "least_change_taken_as_resolved": "12%"}, "Young's modulus": {"bar": "missed, with an error in a change of 21% (23% among films), against a bar of 11% and 64% for predicting no change", "least_change_taken_as_resolved": "26%"}, "refractive index": {"bar": "missed, with an error in a change of 4.1% among films, against a bar of 3.5% and 19% for predicting no change", "least_change_taken_as_resolved": "7%"}, "dielectric constant κ": {"bar": "missed, with an error in a change of 37% (45% among films), against a bar of 15% and 90% for predicting no change", "least_change_taken_as_resolved": "57%"}, "mean bond length": {"bar": "missed, with an error in a change of 2.7% among films, against a bar of 2% and 22% for predicting no change", "least_change_taken_as_resolved": "4%"}, "mean coordination number": {"bar": "missed, with an error in a change of 13% (15% among films), against a bar of 10% and 69% for predicting no change", "least_change_taken_as_resolved": "17%"}}}, "density_g_per_cm3": {"mean": 6.2, "standard_error": 0.027, "cells": 6}, "youngs_modulus_gpa": {"mean": 102.79, "standard_error": 4.295, "cells": 6}, "refractive_index": {"mean": 2.155, "standard_error": 0.006, "cells": 4}, "static_dielectric_constant": {"mean": 14.097, "standard_error": 0.528, "cells": 4}, "mean_coordination": {"mean": 4.913, "standard_error": 0.042, "cells": 6}, "mean_bond_length_angstrom": {"mean": 2.057, "standard_error": 0.004, "cells": 6}, "formation_energy_ev_per_atom": {"mean": -1.666, "standard_error": 0.006, "cells": 6}, "reuss_lower_bound_on_youngs_modulus_gpa": 93.81, "neighbours": {"In": {"O": {"number": 5.531, "median_distance_angstrom": 2.156}}, "O": {"In": {"number": 1.029, "median_distance_angstrom": 2.156}, "Sn": {"number": 0.953, "median_distance_angstrom": 2.062}, "Zn": {"number": 1.645, "median_distance_angstrom": 1.991}}, "Sn": {"O": {"number": 5.655, "median_distance_angstrom": 2.062}}, "Zn": {"O": {"number": 4.288, "median_distance_angstrom": 1.991}}}, "notes_on_the_results": {"remarks": ["1 of the 6 melts showed Bragg peaks at first, and ended amorphous only when cooled again, faster.", "HSE06's highest filled and lowest empty levels at Γ, which may be a defect's, lie 2.25, 2.28, 2.15, 2.14 eV apart in the cells. It puts the six levels on each side of the gap 1.19 eV further apart, on average, than r²SCAN does.", "No Tauc gap is given, since the fitted line ends below the cells' lowest transitions.", "The cells' own indices are 2.157, 2.143, 2.169, 2.149, and those cells' mean density is 6.176 g/cm³."]}, "run_times": ["r²SCAN response to a field in our DFT code, 4 runs (99 to 101 atoms): 28 to 29 s each on one H100."]}